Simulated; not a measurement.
{"formula": "CsF", "space_group": "Fm-3m", "property": "the band gap in LAK, TASK, mTASK or HLE17, semilocal stand-ins for a hybrid", "method": {"name": "a meta-GGA made for gaps, starting from the crystal as relaxed in r²SCAN", "program": "VASP 6.6.1", "settings": {"functional": "mTASK"}, "run_in": "mTASK", "in_general": "Each meta-GGA is self-consistent on the ground state's structure and magnetic order, without spin–orbit coupling. In our tests against measured gaps, mean errors for s–p semiconductors and wide-gap insulators were: TASK +0.1 and −0.5 eV, mTASK +0.4 and +0.5, LAK −0.2 and −2.4, HLE17 −0.3 and −1.7, and r²SCAN −0.6 and −2.5. All were low for oxides with empty d shells, and TASK averaged −0.7 in oxides and fluorides. VASP gives the levels, and our own scripts find the band edges. Any check in GPAW calls Libxc through a wrapper of our own for LAK and HLE17, and makes some of its PAW files afresh."}, "structure": {"cell": {"a": 6.012}, "sites": [["Cs", "4a", 0, 0, 0], ["F", "4b", 0.5, 0.5, 0.5]], "relaxed_in": "r²SCAN", "starting_structure": "a measured one from the Crystallography Open Database"}, "values": {"band_gap_in_mTASK_in_eV": 8.81, "excess_of_the_least_direct_gap_over_the_band_gap_in_mTASK_in_eV": 0}, "notes_on_the_results": {"notes": ["Band gap in mTASK, by VASP, on the structure that r²SCAN gave: 8.81 eV, direct, at X.", "Band gap in r²SCAN itself, by our DFT code in the ground state: 6.14 eV, indirect, from X to Γ."]}, "run_times": {"this_calculation": ["VASP, mTASK ground state and band-edge search (2 atoms, 6×6×6 k-mesh): 30 s on 16 vCPUs (AMD EPYC)."]}}